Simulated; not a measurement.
{"formula": "Ca2Ag4InSn3", "space_group": "P-4m2", "property": "orbital make-up of the electronic states", "method": {"name": "r²SCAN, with Löwdin's projections of the states", "program": "our DFT code", "known_error": "In our tests on 61 crystals, our DFT code and VASP agreed within 0.05 eV on a centre and 1 point on a share nine times in ten, but another choice of orbitals often changes a share by 10 to 60% of itself, and typically moves a centre by 0.1 eV, or by 0.3 for an early metal's d and 0.7 for a metal's p."}, "notes": ["Our DFT code projects the states on free atoms' orbitals, made orthogonal by Löwdin's method, and our own script averages over energy, so counts and shares are approximate.", "A shell's centre is the mean energy of the middle 80% of its filled states, over all its element's atoms, and its marks are the means around their 10% and 90% points. Its count includes its share of the bonds, so a formally empty shell has one too.", "Energies are from the Fermi level, and states are counted down to −12 eV, or −17 for In 5s, In 5p, Sn 5s and Sn 5p. A shell may have gaps between its marks, so its centre is a mean and needn't be a level. Weight in a distant band can pull a mark far out, and the centre too.", "Densities of states are of both spins, and are converged to about 5%, except beside narrow peaks and in dips. Those at the Fermi level are averaged over about 0.1 eV, so beside a steep edge they take in its tail.", "The rest of the states lies in shells that aren't named, such as most elements' outer s, or in no orbital, as between the atoms. Most metals' empty p shells aren't projected on, so their neighbours' counts and shares take in part of that weight.", "The empty d shell of Ca is projected on for the shares, and not for the counts.", "The d shell of Ca is wide enough to take in part of the neighbours' states, so its weight at the Fermi level can be too high.", "These states are calculated without spin–orbit coupling, which would split In 5p and Sn 5p.", "The remaining notes are on the crystal's structure and ground state.", "r²SCAN puts grey tin, the reference for Sn, about 0.1 eV per atom too far below white tin, the metal (against the real difference in Mehl et al., arXiv:2010.07168). So a metal's formation energy can be about 0.1 eV too high for each Sn atom, as our fit to measured intermetallics also finds, with a wide scatter. That changes its energy above the hull only where elemental Sn is a competing phase."], "structure": {"cell": {"a": 4.441, "c": 12.216}, "sites": [["Ca", "2g", 0, 0.5, 0.2404], ["Ag", "1a", 0, 0, 0], ["Ag", "1b", 0.5, 0.5, 0], ["Ag", "2g", 0, 0.5, 0.6443], ["In", "1c", 0.5, 0.5, 0.5], ["Sn", "1d", 0, 0, 0.5], ["Sn", "2g", 0, 0.5, 0.8628]], "relaxed_in": "r²SCAN", "starting_structure": "a calculated one from the Alexandria database"}, "values": {"filled_shells": {"Ag 4d": {"electrons_per_atom": 9.8, "centre_eV": -5.14, "lower_mark_eV": -5.8, "upper_mark_eV": -4.2}, "In 5s": {"electrons_per_atom": 1.3, "centre_eV": -5.53, "lower_mark_eV": -9.0, "upper_mark_eV": -1.4}, "In 5p": {"electrons_per_atom": 2.4, "centre_eV": -3.02, "lower_mark_eV": -7.9, "upper_mark_eV": -0.4}, "Sn 5s": {"electrons_per_atom": 1.6, "centre_eV": -7.45, "lower_mark_eV": -9.1, "upper_mark_eV": -2.5}, "Sn 5p": {"electrons_per_atom": 3.4, "centre_eV": -2.45, "lower_mark_eV": -5.7, "upper_mark_eV": -0.4}}, "states_at_the_fermi_level_per_eV_per_atom": 0.42, "mean_states_per_eV_per_atom_in_ranges_from_the_fermi_level": {"−1.5 to 0 eV": 0.47, "−0.3 to 0 eV": 0.45, "0 to 0.3 eV": 0.41, "0 to 1.5 eV": 0.27}, "shares_at_the_fermi_level_percent": {"Sn 5p": 51, "Ca 3d": 17, "In 5p": 10, "Ag 4d": 8, "Sn 5s": 3, "In 5s": 2, "the rest": 10}, "states_at_the_fermi_level_per_eV_per_atom_of_its_element": {"Ca 3d": 0.36, "Ag 4d": 0.082, "In 5s": 0.091, "In 5p": 0.43, "Sn 5s": 0.04, "Sn 5p": 0.71}}, "ground_state": {"method": "r²SCAN", "program": "our DFT code", "energy_above_hull_meV_per_atom": 56, "magnetic_order": "none"}, "notes_on_the_results": {"notes": ["Within 1.5 eV of the Fermi level the density of states, per eV and atom and averaged over about 0.1 eV, is highest (0.51) at −0.60 eV. It stays above half of that from −2.78 to +0.58 eV, which reaches beyond those 1.5 eV. Within 1.5 eV of the Fermi level it is lowest (0.18) at +1.35 eV."]}, "run_times": {"this_property": ["Our DFT code, r²SCAN single point with density of states, 2 runs (10 atoms, 192 k-points, 1,350-point k-mesh for the density of states): 35 to 36 s each on 16 vCPUs (AMD EPYC).", "Of these, the runs added for the analysis of the shells (methods run: r²SCAN) used 9.3 vCPU-minutes.", "Of these, the runs added for the analysis of the Fermi level (methods run: r²SCAN) used 9.6 vCPU-minutes.", "A calculation may also rest on runs that weren't added for it."]}}